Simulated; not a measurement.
{"formula": "Li7(NH)3(NH2)", "space_group": "Pna2_1", "property": "band gap", "method": {"name": "HSE06, without phonons or spin–orbit coupling, but for the values that name the coupling", "program": "dft", "known_error": "In our tests on 150 semiconductors to which it gave 1 to 4 eV, HSE06 missed the measured gap by 0.3 eV on average, and was up to about 1 eV too narrow in ionic ones."}, "structure": {"cell": {"a": 7.003, "b": 10.315, "c": 7.087}, "sites": [["Li", "4a", -0.0058, 0.1186, 0], ["Li", "4a", -0.0034, 0.8948, 0.0691], ["Li", "4a", 0.0162, 0.6282, 0.5228], ["Li", "4a", 0.1931, 0.9098, 0.7795], ["Li", "4a", 0.2239, 0.0909, 0.2843], ["Li", "4a", 0.2393, 0.3625, 0.7968], ["Li", "4a", 0.247, 0.6362, 0.2909], ["N", "4a", -0.0054, 0.7667, 0.7632], ["N", "4a", 0.0036, 0.7575, 0.29], ["N", "4a", 0.2418, 0.9894, 0.5293], ["N", "4a", 0.232, 0.0102, 0.0256], ["H", "4a", -0.0028, 0.2935, 0.6653], ["H", "4a", 0.0009, 0.707, 0.8777], ["H", "4a", 0.1308, 0.2608, 0.2003], ["H", "4a", 0.1367, 0.5435, 0.0481], ["H", "4a", 0.1551, 0.4465, 0.5287]], "relaxed_in": "r²SCAN", "starting_structure": "a calculated one from the Materials Project"}, "values": {"band_gap_eV": 3.83, "gap_type": "direct", "valence_top_at": "Γ", "conduction_bottom_at": "Γ", "least_direct_gap_eV": 3.83, "band_gap_with_spin_orbit_eV": 3.83}, "ground_state": {"method": "r²SCAN", "program": "dft", "energy_above_hull_meV_per_atom": 6, "band_gap_eV": 2.98, "magnetic_order": "none"}, "notes_on_the_results": {"notes": ["Spin–orbit coupling doesn't change the gap in r²SCAN on this structure, and so is taken not to change HSE06's."]}, "run_times": {"this_property": ["HSE06 single point with band energies (64 atoms, 24 k-points, bands at 5 k-points): 40 s on 32 vCPUs (Intel Xeon).", "r²SCAN+SOC single point with band energies (64 atoms, 24 k-points, with a search for the band edges over many further k-points): 3.8 min on 16 vCPUs (Intel Xeon).", "Together these used 81 vCPU-minutes.", "Of these, the runs added for a study of the band edges with spin–orbit coupling (methods run: r²SCAN+SOC) used 60 vCPU-minutes.", "A calculation may also rest on runs that weren't added for it."]}}